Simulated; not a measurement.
{"material": "amorphous SiO₂/largely crystalline HfO₂ with an oxide layer of 75% Te and 25% Zr", "family": "dipole layers between amorphous silica and largely crystalline hafnia", "design": {"dopant": "Te", "codopant": "Zr", "share": 25}, "added_cations_1e14_per_cm2": {"Te": 5.44, "Zr": 1.81}, "method": "Learned potentials made this structure. NEP89 quenched the two films, and PET-MAD relaxed them, and then, with every mass set to 25 u, melted the middle of the stack at 5000 K, held it at 3200 K for 4.5 ps, cooled it to 1400 K in 9 ps and then to 100 K, and relaxed it. r²SCAN at 500 eV (PAW, Γ point, dipole correction) then relaxed it for up to 12 steps, towards 0.12 eV/Å. Atoms tagged 0 stayed where the potentials put them, and those tagged 2 moved as one body. The undoped stacks' and crystalline oxides' values were calculated beforehand in the DFT code, with the same PAW files. A threshold shift is the vacuum step of a blank, which is the same stack with a layer of HfO₂, less this stack's.", "check_against_measurements": "This method missed its check: for six elements, differences between mean shifts were 0.32 V off, where 0.25 was allowed and predicting no change gives 0.44. That supports a large change's direction, and not its size. The other quantities are unchecked. No measured shift was compared for Te. No measured shift was compared for Zr.", "limits": "There is no silicon channel, gate metal or fixed charge, and the layer was put at the interface by hand. The potentials have no explicit long-range electrostatics. PET-MAD's energies favour large dipoles more than r²SCAN's do, so it probably exaggerates differences between layers. The slab's free faces can set its gap. The melt's height is fixed by an assumed volume for each oxide, which the added thickness mostly repeats.", "note": "This is one small glass. Its step scatters from glass to glass by 0.6 to 1.2 V, depending on the layer, so only the mean of many is a prediction. A state's shares are as the DFT code divides it among the atoms, and another division would give other shares.", "zero_of_the_shifts": "The blank only adds HfO₂ to HfO₂, which should shift nothing, yet its vacuum step lies 0.26 ± 0.05 V from that of the stack with no layer, for an unknown cause. So the zero of these shifts is unsure by about that much, and those from the blank were mostly more negative than the measured ones.", "threshold_shift_of_all_cells_V": {"mean": -0.697, "standard_error": 0.067, "cells": 126, "mean_from_the_stack_with_no_layer": -0.439}, "r2SCAN": {"vacuum_step_hafnia_less_silica_eV": -1.126, "slab_gap_eV": 3.036, "highest_filled_state_shares": {"O": 0.95, "Si": 0.0, "Hf": 0.04, "Te": 0.0, "Zr": 0.0}, "lowest_empty_state_shares": {"O": 0.43, "Si": 0.01, "Hf": 0.04, "Te": 0.51, "Zr": 0.01}, "threshold_shift_V": -0.732, "largest_force_left_eV_per_angstrom": 0.103, "dopants": {"Te": {"effective_coordination_number": 3.06, "oxygen_bond_angstrom": 1.914, "share_of_its_oxygens_on_Si": 0.21, "share_of_its_oxygens_on_Hf": 0.74}, "Zr": {"effective_coordination_number": 5.4, "oxygen_bond_angstrom": 2.109, "share_of_its_oxygens_on_Si": 0.55, "share_of_its_oxygens_on_Hf": 0.36}}, "Si_O_Si_bridges": 43, "oxygens_on_one_Si": 10, "O_O_bonds": 0}, "structure_from_the_learned_potentials": {"cell_angstrom": [10.5, 10.5, 30.0], "elements": "O O Si O Si O O O O O Si Si O O O O O O O Si O O Si O O O O O Si O O O O Si O Si O Si O O Si O O O Si O O O Si O Si Si Si Si Si O O O O O O O O O Si Si Si Si O Si O Si Hf O O O Hf Hf O O O O O O Hf Hf O O O O O O O O O O O O O O O Hf Hf O O Hf Hf O O Hf Hf O O O Hf O O Hf Hf Hf O Hf O O O O O Hf O O Hf Hf O Hf O O O O Hf Hf O O Hf Hf O O O O O O O Te O O O Te Te O O O Te Te Zr O O O Te Zr", "tags": "000100110111100000111011001101010000010101100100101111111100111110000000112212212121222121111221222222112111122221221122112121122211211112121112111111111111111111111111", "positions_angstrom": [[3.497, 2.172, 6.332], [4.709, 10.22, 8.659], [0.591, 2.062, 8.694], [7.349, 2.502, 9.368], [2.102, 1.363, 6.342], [1.678, 7.81, 5.234], [0.769, 1.826, 10.27], [3.169, 4.178, 11.789], [9.574, 1.588, 8.35], [8.65, 0.485, 10.613], [7.015, 4.016, 9.799], [9.794, 5.022, 11.205], [5.766, 4.064, 10.846], [1.025, 2.388, 5.677], [9.637, 4.157, 6.425], [4.038, 8.484, 5.886], [7.383, 0.137, 8.301], [5.687, 0.768, 6.492], [4.914, 8.594, 10.741], [4.567, 4.941, 11.532], [10.47, 5.979, 10.09], [10.448, 8.305, 8.967], [4.535, 1.028, 9.618], [8.417, 4.43, 10.544], [1.365, 6.654, 7.615], [8.922, 6.267, 8.046], [8.239, 7.341, 10.325], [2.395, 7.942, 9.874], [2.509, 8.99, 5.992], [7.082, 9.875, 12.418], [2.26, 10.498, 5.467], [5.63, 0.847, 10.841], [4.19, 7.248, 8.263], [8.236, 1.189, 9.169], [9.948, 6.637, 5.699], [6.011, 10.142, 7.633], [7.526, 5.428, 6.005], [3.974, 7.551, 9.862], [5.747, 3.474, 6.407], [5.066, 8.013, 13.989], [4.978, 2.168, 6.946], [9.298, 6.005, 12.413], [0.42, 4.041, 11.746], [4.911, 2.234, 8.59], [9.001, 5.64, 6.554], [7.095, 7.211, 12.799], [5.216, 6.1, 6.367], [1.629, 1.094, 7.891], [1.794, 1.135, 11.328], [0.963, 3.523, 8.054], [5.937, 6.595, 13.766], [9.498, 7.027, 9.32], [3.726, 8.123, 14.948], [1.801, 3.763, 12.586], [8.45, 7.307, 11.955], [4.234, 6.133, 10.529], [5.107, 5.497, 12.942], [3.16, 1.041, 10.428], [6.573, 4.87, 8.46], [2.074, 9.091, 7.545], [6.467, 5.932, 15.127], [1.64, 4.471, 14.017], [1.448, 10.19, 11.918], [9.635, 7.675, 17.817], [8.657, 10.254, 12.062], [6.244, 4.941, 6.853], [4.938, 7.596, 6.895], [1.471, 7.997, 8.54], [6.199, 8.6, 7.167], [1.042, 6.544, 6.016], [1.518, 5.007, 5.732], [0.704, 3.779, 6.452], [8.658, 6.723, 19.539], [4.416, 0.184, 21.113], [6.272, 6.513, 22.951], [9.772, 3.99, 22.761], [8.128, 1.017, 19.464], [8.022, 5.398, 23.243], [8.018, 9.277, 24.696], [1.324, 10.299, 20.931], [6.272, 3.988, 22.759], [7.96, 10.325, 21.023], [2.772, 6.512, 22.952], [0.04, 7.554, 20.097], [4.521, 5.398, 23.243], [1.02, 0.15, 23.228], [8.025, 6.838, 24.763], [4.176, 2.715, 20.663], [9.771, 1.269, 22.943], [1.519, 7.736, 16.558], [1.672, 5.115, 16.877], [10.153, 5.188, 18.905], [2.527, 0.479, 18.464], [4.519, 9.278, 24.7], [4.522, 6.837, 24.766], [1.301, 2.638, 20.713], [6.269, 9.241, 22.747], [4.52, 4.024, 24.712], [9.772, 6.515, 22.941], [4.52, 1.582, 24.757], [9.772, 9.244, 22.745], [6.272, 7.987, 24.333], [5.944, 3.598, 20.712], [6.866, 7.615, 19.865], [2.772, 9.238, 22.746], [9.166, 4.019, 17.361], [9.96, 3.845, 20.61], [5.855, 4.632, 19.044], [1.204, 7.402, 13.195], [1.02, 5.398, 23.242], [9.772, 7.986, 24.328], [1.022, 4.024, 24.714], [1.021, 1.581, 24.759], [5.08, 6.616, 17.538], [2.772, 7.987, 24.334], [2.771, 1.265, 22.941], [10.131, 2.581, 16.234], [4.876, 6.57, 19.44], [9.772, 2.731, 24.341], [6.271, 2.731, 24.339], [3.34, 0.913, 16.071], [1.132, 6.678, 18.216], [8.02, 4.024, 24.715], [9.956, 8.017, 14.929], [2.77, 3.988, 22.758], [7.399, 3.399, 16.895], [4.352, 8.3, 20.208], [4.52, 0.149, 23.227], [1.017, 6.837, 24.763], [6.271, 1.265, 22.945], [6.023, 4.969, 16.927], [2.76, 1.22, 20.236], [8.021, 1.582, 24.761], [2.704, 4.295, 20.542], [7.886, 5.823, 17.766], [8.343, 5.259, 20.938], [0.971, 5.141, 21.164], [1.02, 9.277, 24.699], [2.169, 9.734, 16.923], [8.021, 0.152, 23.228], [2.708, 3.284, 18.686], [4.379, 3.85, 16.488], [5.992, 9.482, 20.546], [2.771, 2.731, 24.337], [7.609, 2.561, 20.64], [5.588, 0.367, 14.387], [9.307, 8.698, 12.144], [3.236, 6.617, 15.024], [2.572, 9.216, 14.564], [9.764, 5.62, 15.927], [0.586, 10.469, 15.763], [1.77, 8.428, 20.688], [1.942, 8.56, 18.762], [2.782, 6.019, 19.332], [1.929, 2.136, 12.604], [8.724, 7.236, 16.181], [5.233, 9.959, 12.145], [4.544, 5.258, 21.142], [9.547, 0.339, 13.254], [9.43, 2.742, 18.964], [2.579, 3.414, 16.809], [5.103, 0.324, 16.147], [0.682, 9.257, 13.548], [4.209, 8.963, 16.367], [6.379, 0.244, 19.01], [9.13, 0.301, 17.776], [9.405, 0.858, 15.993], [1.226, 6.308, 14.838]]}, "structure_after_r2SCAN": {"cell_angstrom": [10.5, 10.5, 30.0], "elements": "O O Si O Si O O O O O Si Si O O O O O O O Si O O Si O O O O O Si O O O O Si O Si O Si O O Si O O O Si O O O Si O Si Si Si Si Si O O O O O O O O O Si Si Si Si O Si O Si Hf O O O Hf Hf O O O O O O Hf Hf O O O O O O O O O O O O O O O Hf Hf O O Hf Hf O O Hf Hf O O O Hf O O Hf Hf Hf O Hf O O O O O Hf O O Hf Hf O Hf O O O O Hf Hf O O Hf Hf O O O O O O O Te O O O Te Te O O O Te Te Zr O O O Te Zr", "tags": "000100110111100000111011001101010000010101100100101111111100111110000000112212212121222121111221222222112111122221221122112121122211211112121112111111111111111111111111", "positions_angstrom": [[3.497, 2.172, 6.332], [4.709, 10.22, 8.659], [0.591, 2.062, 8.694], [7.356, 2.509, 9.365], [2.102, 1.363, 6.342], [1.678, 7.81, 5.234], [0.77, 1.892, 10.268], [3.159, 4.125, 11.757], [9.574, 1.588, 8.35], [8.626, 0.496, 10.599], [7.011, 4.017, 9.799], [9.78, 5.032, 11.203], [5.758, 4.068, 10.843], [1.025, 2.388, 5.677], [9.637, 4.157, 6.425], [4.038, 8.484, 5.886], [7.383, 0.137, 8.301], [5.687, 0.768, 6.492], [4.942, 8.544, 10.729], [4.526, 4.931, 11.48], [10.469, 5.97, 10.081], [10.448, 8.305, 8.967], [4.532, 1.032, 9.609], [8.401, 4.44, 10.558], [1.365, 6.654, 7.615], [8.922, 6.267, 8.046], [8.23, 7.329, 10.285], [2.395, 7.959, 9.87], [2.509, 8.99, 5.992], [7.024, 9.859, 12.391], [2.26, 10.498, 5.467], [5.625, 0.862, 10.827], [4.19, 7.248, 8.263], [8.236, 1.189, 9.169], [9.948, 6.637, 5.699], [6.011, 10.142, 7.633], [7.526, 5.428, 6.005], [3.965, 7.542, 9.853], [5.747, 3.474, 6.407], [5.04, 8.108, 13.914], [4.978, 2.168, 6.946], [9.295, 6.044, 12.395], [0.396, 4.051, 11.763], [4.911, 2.234, 8.59], [9.001, 5.64, 6.554], [7.059, 7.23, 12.712], [5.216, 6.1, 6.367], [1.629, 1.094, 7.891], [1.783, 1.165, 11.301], [0.963, 3.523, 8.054], [5.866, 6.67, 13.658], [9.506, 7.025, 9.308], [3.671, 8.248, 14.849], [1.79, 3.759, 12.569], [8.431, 7.327, 11.906], [4.159, 6.086, 10.457], [5.014, 5.575, 12.867], [3.162, 1.068, 10.426], [6.573, 4.87, 8.46], [2.074, 9.091, 7.545], [6.414, 5.994, 14.994], [1.651, 4.513, 13.981], [1.384, 10.211, 11.802], [9.447, 7.863, 17.529], [8.584, 10.259, 12.029], [6.244, 4.941, 6.853], [4.938, 7.596, 6.895], [1.471, 7.997, 8.54], [6.199, 8.6, 7.167], [1.042, 6.544, 6.016], [1.518, 5.007, 5.732], [0.704, 3.779, 6.452], [8.408, 6.991, 19.279], [4.164, 0.488, 20.85], [6.011, 6.854, 22.696], [9.511, 4.331, 22.506], [7.871, 1.297, 19.204], [7.761, 5.738, 22.988], [7.757, 9.618, 24.441], [1.05, 10.63, 20.652], [6.011, 4.329, 22.504], [7.695, 10.63, 20.765], [2.51, 6.853, 22.697], [-0.258, 7.872, 19.866], [4.26, 5.739, 22.988], [0.759, 0.491, 22.973], [7.764, 7.179, 24.508], [3.94, 3.016, 20.476], [9.51, 1.61, 22.688], [1.415, 7.892, 16.338], [1.501, 5.271, 16.699], [9.942, 5.43, 18.67], [2.425, 0.699, 18.225], [4.258, 9.619, 24.445], [4.261, 7.178, 24.511], [1.051, 2.955, 20.497], [6.008, 9.582, 22.492], [4.259, 4.365, 24.457], [9.511, 6.856, 22.686], [4.258, 1.923, 24.502], [9.511, 9.585, 22.49], [6.011, 8.328, 24.078], [5.706, 3.878, 20.508], [6.62, 7.885, 19.587], [2.51, 9.579, 22.491], [8.973, 4.199, 17.148], [9.748, 4.134, 20.384], [5.65, 4.897, 18.838], [1.184, 7.489, 13.059], [0.759, 5.739, 22.986], [9.511, 8.326, 24.073], [0.761, 4.365, 24.458], [0.76, 1.922, 24.504], [4.88, 6.798, 17.274], [2.51, 8.328, 24.078], [2.51, 1.606, 22.686], [9.966, 2.767, 16.012], [4.671, 6.857, 19.183], [9.51, 3.072, 24.086], [6.01, 3.072, 24.084], [3.215, 1.094, 15.82], [0.925, 6.884, 17.994], [7.759, 4.365, 24.46], [9.864, 8.108, 14.72], [2.509, 4.329, 22.502], [7.202, 3.524, 16.767], [4.106, 8.605, 19.871], [4.259, 0.49, 22.972], [0.756, 7.178, 24.508], [6.01, 1.606, 22.69], [5.822, 5.108, 16.771], [2.537, 1.539, 19.971], [7.76, 1.923, 24.506], [2.467, 4.603, 20.325], [7.696, 6.018, 17.516], [8.099, 5.56, 20.68], [0.734, 5.471, 20.907], [0.759, 9.618, 24.444], [2.052, 9.924, 16.724], [7.76, 0.492, 22.972], [2.495, 3.47, 18.503], [4.166, 3.998, 16.322], [5.718, 9.776, 20.284], [2.51, 3.072, 24.082], [7.35, 2.838, 20.378], [5.464, 0.586, 14.156], [9.263, 8.729, 12.07], [3.161, 6.749, 14.894], [2.535, 9.349, 14.409], [9.607, 5.76, 15.712], [0.444, 10.62, 15.624], [1.429, 8.754, 20.436], [1.629, 8.831, 18.525], [2.563, 6.288, 19.083], [1.895, 2.129, 12.609], [8.568, 7.369, 15.91], [5.179, 9.98, 12.099], [4.305, 5.577, 20.888], [9.486, 0.374, 13.196], [9.241, 2.979, 18.762], [2.373, 3.562, 16.62], [4.974, 0.544, 15.916], [0.631, 9.337, 13.448], [4.143, 9.174, 16.217], [6.125, 0.517, 18.736], [8.915, 0.533, 17.551], [9.265, 1.039, 15.783], [1.158, 6.404, 14.684]]}, "run_times": ["melt and quench of 2 cells with the learned potential PET-MAD, 64 runs (168 atoms): 2,189 to 7,628 s each on 4 vCPUs (AMD EPYC, Intel Xeon).", "r²SCAN relaxation, 128 runs (168 atoms): 124 to 956 s each on 16 vCPUs (AMD EPYC, Intel Xeon).", "HSE06 single point, 3 runs (168 atoms): 392 to 545 s each on 16 vCPUs (AMD EPYC)."]}